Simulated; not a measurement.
{"formula": "CaCu2S2", "space_group": "P-3m1", "property": "point defect", "of": {"defect": "Cu on Ca's site"}, "method": {"name": "DD-RSH-CAM supercell at one k-point, with the atoms held where r²SCAN left them after a search in PBEsol, and corrected for its size", "program": "VASP 6.6.1, with our DFT code for the band gap and the permittivities, and pydefect 0.10.1 for the correction", "known_error": "This sort of defect wasn't checked systematically, but donors' levels deeper than 0.1 eV were 0.4 eV from measured ones on average, and anion vacancies' 0.2 eV."}, "notes": ["Charges from +1 to −3 were calculated, in a supercell of 60 atoms whose images lie 10.1 Å apart. There, at one mean-value k-point, away from Γ, VASP relaxed 21 defect structures with PBEsol, and then, with r²SCAN, the best at each charge that the defect held. A relaxation stops, often at its first step in the second functional, once it is predicted to gain under 4 meV more in the first or 8 meV in the second, and that gain is counted. One that runs out of steps may have up to 50 meV left. The size correction (after Kumagai and Oba) uses a static permittivity of 12.3 to 13.0 by axis.", "Where Cu has a partly filled d or f shell, its levels are less sure, since its structures and spins come from semilocal functionals, and a hybrid too can misplace such a shell.", "Only the nearest neighbours are listed, so longer bonds may be left out.", "A shallow level's depth isn't the hybrid's own, since the model takes its mass and permittivity from the study in r²SCAN.", "The remaining notes are on the crystal's structure and ground state.", "r²SCAN puts Cu's and Ag's filled d levels too high, so such a compound's gap is typically 0.6 to 1.1 eV too narrow, and can close."], "caution": "Some of these results are doubtful; see the notes after them.", "structure": {"cell": {"a": 3.894, "c": 6.506}, "sites": [["Ca", "1a", 0, 0, 0], ["Cu", "2d", "1/3", "2/3", 0.3744], ["S", "2d", "1/3", "2/3", 0.7412]], "relaxed_in": "r²SCAN", "starting_structure": "a measured one from the Crystallography Open Database"}, "values": {"host_band_gap_eV": 2.95, "stable_charges": [0, -1], "transition_levels": [{"charges": "0/-1", "above_valence_band_eV": 0.07, "below_conduction_band_eV": 2.89, "kind": "shallow acceptor"}]}, "ground_state": {"method": "r²SCAN", "program": "our DFT code", "energy_above_hull_meV_per_atom": 17, "magnetic_order": "none"}, "notes_on_the_results": {"notes": ["VASP then ran DD-RSH-CAM on four of the defect's structures and on the perfect cell, with the atoms held. Those are the states that were stable in r²SCAN or might become so, with any other spin that lay lowest in PBEsol but that neither of the two could hold, and the hybrid hasn't tested any other charge. The valence-band top is the perfect cell's highest level, moved by r²SCAN's step from its k-point to the true top, and the gap of 3.0 eV is DD-RSH-CAM's by our DFT code. DD-RSH-CAM's share of exact exchange falls from 100% at short range to 14% at long range, which is the inverse of the crystal's electronic permittivity, and is half way between at 0.4 Å. In our tests DD-RSH-CAM gives Cu₂O its measured gap, but makes those of CuCl, CuBr and CuI 0.5 to 0.8 eV too wide.", "As the Fermi level rises through the gap, the defect's charge goes from 0 to −1. (0/−1) is shallow: no deeper state of its hole was found, and a hydrogen-like model with a calculated band mass of 0.75 free-electron masses binds it by roughly 0.065 eV. No positive state was found to be stable in the gap.", "Counting from the valence-band top, the study from r²SCAN's energies, in HSE06's gap of 2.4 eV, has (0/−1) shallow, about 0.065 eV from the valence-band top by a hydrogen-like model.", "At a charge of −1, it has 3 S at 2.29 Å and 3 Cu at 2.54 Å, where Ca had 6 S at 2.81 Å and 6 Cu at 3.31 Å (of which 3 Cu are now 4.54 to 4.57 Å away and 3 S are now 3.95 to 3.98 Å away), and lies 1.6 Å off the site.", "In DD-RSH-CAM some of the charge is in a band at a charge of 0, so that state is left out.", "These further numbers aren't settled. A state at a charge of 0 isn't counted, since some of the charge is in a band. If it is counted, then by DD-RSH-CAM's own states, at 0, −1, −2 and −3, (0/−1) lies 0.23 eV above the valence-band top. The energy of so spread a hole depends on the cell. At its one k-point, the perfect crystal's highest filled level lies 0.14 eV below the valence-band top, and the hole gains up to 0.24 eV by exchange with itself.", "The remaining notes are on the crystal's structure and ground state.", "Only estimates put some other structures of this formula higher, so one may still be lower. They rest partly on a stored DFT result in our DFT code's r²SCAN+rVV10, shifted by a fit to the scale of our DFT code's r²SCAN, and partly on a structure that a learned potential relaxed, and DFT didn't."]}, "run_times": {"this_property": ["Our DFT code, r²SCAN DFPT permittivity and Born charges with their ground state (5 atoms, 196 k-points, further k-points of its own for the field's response): 44 s on 4 vCPUs (AMD EPYC).", "Our DFT code, RPA@r²SCAN dielectric matrix at one q-point with its ground state (5 atoms, 9 k-points, 767 empty bands, 150 eV screening cutoff): 8 s on 4 vCPUs (AMD EPYC).", "Our DFT code, DD-RSH-CAM single point (5 atoms, 144 k-points): 17 s on 16 vCPUs (AMD EPYC).", "Our DFT code, DD-RSH-CAM's screened stand-in single point with band energies (5 atoms, 144 k-points, bands at 2 k-points): 25 s on 16 vCPUs (AMD EPYC).", "Our DFT code, r²SCAN single point (5 atoms, 144 k-points): 5 s on 4 vCPUs (AMD EPYC).", "Our DFT code, HSE06 single point with band energies (5 atoms, 144 k-points, bands at 2 k-points): 21 s on 16 vCPUs (AMD EPYC).", "Our DFT code, r²SCAN single point with band energies (5 atoms, 243 k-points, bands at 4 k-points): 5 s on 4 vCPUs (AMD EPYC).", "Our DFT code, r²SCAN DFPT Γ-point phonons, permittivity and Born charges with their ground state (5 atoms, 196 k-points, further k-points of its own for the field's response): 46 s on 4 vCPUs (AMD EPYC).", "pydefect, finite-size charge corrections, 24 runs: 2 to 3 s each on 4 vCPUs, summing to 57 s.", "Its runs, timed or not, include those on the perfect crystal, and the semilocal search for the defect's structures."]}}